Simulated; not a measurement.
{"formula": "V2CTe2", "space_group": "P-3m1", "property": "one free layer's structure and bands, and the energy to peel it off the crystal", "method": {"name": "r²SCAN+rVV10", "program": "dft", "known_error": "In our tests its exfoliation energies lay within the wide scatter of measurements for three crystals and 35% under the one measurement for a fourth, and of gapless layers only graphene has been compared, whose work function it put 0.3 eV too low."}, "notes": ["The layer's values leave out spin–orbit coupling.", "The shortest contact between the crystal's layers is Te–Te.", "The layer was relaxed with about 14 Å of vacuum between its images, keeping its symmetry, and wasn't tested for distortions or unstable vibrations. Its cell is converged to about 0.3% by its stress, with any steps made between relaxations in fixed cells.", "The space group and the ground state are the bulk crystal's, as are the sizes of the errors in the later notes, though their warnings about the method hold for the layer too."], "values": {"exfoliation_energy_meV_per_Å2": 26.5, "exfoliation_energy_meV_per_atom": 48, "layer_band_gap_eV": 0.0, "layer_states_at_fermi_level_per_eV_per_atom": 0.4, "layer_work_function_eV": 4.46, "layer_magnetic_order": "none", "layer_thickness_between_outermost_nuclei_Å": 5.88, "layer_strain_when_freed_percent": 0.0, "layer_spacing_in_the_crystal_Å": 9.54, "shortest_contact_between_layers_Å": 4.11}, "structure": {"free_layer": {"layer_group_in_its_standard_setting": "p-3m1", "cell": {"a": 3.247, "b": 3.247, "gamma": 120.0}, "columns": ["element", "x", "y", "height_Å"], "atoms": [["V", 0.3333, 0.6667, -0.989], ["V", 0.6667, 0.3333, 0.989], ["C", 0.0, 0.0, 0.0], ["Te", 0.6667, 0.3333, -2.938], ["Te", 0.3333, 0.6667, 2.938]], "relaxed_in": "r²SCAN+rVV10"}, "bulk_crystal": {"cell": {"a": 3.247, "c": 9.541}, "sites": [["V", "2d", "1/3", "2/3", 0.1037], ["C", "1a", 0, 0, 0], ["Te", "2d", "1/3", "2/3", 0.6919]], "relaxed_in": "r²SCAN+rVV10", "starting_structure": "a guess, made by putting other elements into a known structure and scaling its cell"}}, "ground_state": {"method": "r²SCAN+rVV10", "program": "dft", "energy_above_hull_meV_per_atom": 150, "magnetic_order": "none"}, "run_times": {"this_property": ["r²SCAN+rVV10 single point, 8 runs (5 atoms): from 6 s (289 k-points, cell with vacuum) to 25 s (2,023 k-points) on 4 vCPUs (Intel Xeon), summing to 2.1 min.", "r²SCAN+rVV10 single point (5 atoms, 2,023 k-points): 19 s on 16 vCPUs (Intel Xeon).", "r²SCAN+rVV10 relaxation in a fixed cell, 2 runs (5 atoms, 289 k-points, cell with vacuum): 7 s (4 steps) and 9 s (3 steps) on 16 vCPUs (Intel Xeon).", "r²SCAN+rVV10 single point with band energies (5 atoms, 289 k-points, bands at 172 k-points, cell with vacuum): 6 s on 16 vCPUs (Intel Xeon).", "Together these used 19 vCPU-minutes."]}}